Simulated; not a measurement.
{"formula": "BaGa(BO3)F2", "space_group": "P6_3/m", "property": "surface energy and band edges", "of": {"face": "(0 0 0 1)", "terminations": ["F, with Ba at 0.44 Å beneath it as cut", "GaBO3, with F at 1.96 Å beneath it as cut"]}, "method": {"name": "r²SCAN on a slab, with HSE06 for the band edges that are marked so", "program": "dft", "known_error": "In our tests on ten faces, ionisation energies were on average 0.4 eV off in HSE06 and 0.8 in r²SCAN, and up to 1.1 and 1.7 too low (MgO), and seven faces' affinities 0.3 and 0.4 eV off on average, and up to 0.9 and 1.2; the surface energy is untested."}, "notes": ["The band edges are the crystal's own, and leave out the face's states in the gap, which either side may hold.", "The cut breaks 14.5 Ba–O (2.94 Å) and 4.8 Ga–F (1.96 Å) bonds per nm², for the two new faces together.", "The slab's two sides differ, so its energy and stress are their means, and any pair of numbers is in the order of the terminations.", "The slab is bare and stoichiometric. A learned potential (PET-OMat) chose its cut and starting positions, from which r²SCAN relaxed it, with its middle held. A reconstruction may have been missed.", "The remaining notes are on the crystal's structure and ground state.", "The gap in r²SCAN is typically 20 to 30% too narrow, by our tests."], "caution": "Some of these results are doubtful; see the notes after them.", "structure": {"cell": {"a": 4.894, "c": 9.579}, "sites": [["Ba", "2b", 0, 0, 0], ["Ga", "2c", "1/3", "2/3", 0.25], ["B", "2d", "2/3", "1/3", 0.25], ["O", "6h", 0.3753, 0.0652, 0.25], ["F", "4f", "1/3", "2/3", 0.0457]], "relaxed_in": "r²SCAN", "starting_structure": "a measured one from the Crystallography Open Database", "slab": {"atoms": 48, "thickness_A": 28.7, "surface_cell": {"a": 4.89, "b": 4.89, "gamma": 120.0}}}, "values": {"mean_surface_energy_J_per_m2": 0.62, "ionisation_energy_eV": [6.42, 7.76], "electron_affinity_eV": [0.4, 1.74], "ionisation_energy_hse06_eV": [7.28, 8.58], "electron_affinity_hse06_eV": [0.06, 1.37], "filled_surface_states_above_valence_top_eV": 0.39, "mean_tensile_surface_stress_averaged_over_directions_N_per_m": 1.0, "outer_atoms_move_out_from_slab_middle_A": [{"F": -0.01}, {"Ga": -0.16, "B": 0.04, "O": 0.02}]}, "ground_state": {"method": "r²SCAN", "program": "dft", "energy_above_hull_meV_per_atom": 0, "magnetic_order": "none"}, "notes_on_the_results": {"notes": ["The gap is wider than any in our tests, so the band edges may be off by more than in those."]}, "run_times": {"this_property": ["The learned potential PET-OMat, first guess at the structure, which DFT may not use (16 atoms): 12 s on 4 vCPUs (AMD EPYC).", "The learned potential PET-OMat, screening and relaxations of candidate slabs, 4 runs: from 4.2 min (at most 128 atoms, 1 face) to 15 min (at most 128 atoms, 13 faces) on 16 vCPUs (AMD EPYC), summing to 32 min.", "r²SCAN single point, 5 runs (cell with vacuum): from 15 s (48 atoms, 25 k-points) to 74 s (80 atoms, 15 k-points) on 16 vCPUs, summing to 2.6 min.", "r²SCAN single point, 2 runs (cell with vacuum): 36 s (32 atoms, 9 k-points) and 76 s (48 atoms, 6 k-points) on 4 vCPUs (Intel Xeon).", "r²SCAN single point, 4 runs: from 7 s (16 atoms, 75 k-points) to 28 s (16 atoms, 80 k-points) on 4 vCPUs, summing to 78 s.", "r²SCAN single point, 2 runs (cell with vacuum): 24 s (64 atoms, 10 k-points) and 31 s (48 atoms, 15 k-points) on 16 vCPUs (AMD EPYC).", "r²SCAN relaxation in a fixed cell, 3 runs (cell with vacuum): from 10 s (32 atoms, 16 k-points, 4 steps) to 57 s (64 atoms, 8 k-points, 9 steps) on 16 vCPUs, summing to 1.9 min.", "r²SCAN relaxation in a fixed cell, 3 runs (cell with vacuum): from 13 s (48 atoms, 16 k-points, 3 steps) to 98 s (96 atoms, 8 k-points, 8 steps) on 16 vCPUs (Intel Xeon), summing to 3.1 min.", "r²SCAN single point with band energies, 3 runs (cell with vacuum): from 50 s (48 atoms, 25 k-points, bands at 14 k-points) to 3.4 min (96 atoms, 10 k-points, bands at 22 k-points) on 16 vCPUs (Intel Xeon), summing to 5.4 min.", "r²SCAN single point with band energies, 2 runs (16 atoms, bands at 1 k-point): 12 s (32 k-points) and 13 s (75 k-points) on 4 vCPUs (Intel Xeon).", "HSE06 single point with band energies (16 atoms, 32 k-points, bands at 1 k-point): 19 s on 16 vCPUs (Intel Xeon).", "HSE06 single point, 3 runs (cell with vacuum): from 25 s (32 atoms, 9 k-points) to 2.5 min (48 atoms, 6 k-points) on 16 vCPUs (Intel Xeon), summing to 4.7 min.", "Together these used 14 vCPU-hours.", "These runs were for 3 cuts of its faces together."]}}